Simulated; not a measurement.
{"material": "Sc3P2", "space_group": "Pnma (62)", "method": "Plane-wave PAW DFT in our DFT code, on a perfect, fully ordered crystal, which may really be disordered, or stable only at another pressure or temperature. The main method, r²SCAN, relaxed it at 0 K within its space group, and searched its primitive cell for a lower electronic or magnetic state. Its Fermi surface is in r²SCAN, PBEsol, LAK (the meta-GGA of Lebeda, Aschebrock and Kümmel) and HSE06, all from that structure and any moments, with no further search. Spin–orbit coupling is left out unless it's named. The interpolated bands were cut into sheets at a row of energies, for a thermal mean at 295 K, and Chambers's formula was summed over the electrons' semiclassical orbits on them, without magnetic breakdown. Except in any section on phonons, the scattering isn't calculated. Every state is assumed to have either the same mean free path λ or the same relaxation time, whose size then cancels from the weak-field Hall coefficient.", "definitions": "The Hall tensor R is that of E = (R B) × J, and is negative for electrons. Its mean is a third of its trace. The Hall density is 1/|eR|, from that mean, and counts the carriers only for a single round pocket. ρλ is the resistivity times an equal path, and its mean is that of the mean conductivity. The Hall mobility is the size of the mean R over the mean resistivity, so in an anisotropic metal it mixes directions. It's left out where the anisotropy is extreme, or puts it above the mobility for every choice of axes. The ballistic conductance is per area of the named plane. x lies along a, y in the plane of a and b, and z at right angles to both.", "tests": "Our tests, as shares of a Hall tensor's largest component (or of 0.5e-10 m³/C, if that is more), for assumed scattering: in the main method, finer meshes and sheets moved about 4,000 metals' tensors at 0 K by a median 0.3%, about one in 100 by over 10%, and the worst by 56%. Our own sum over the triangles stands in for the orbits where the usual sheets failed, where ρλ differs over tenfold between directions, or where the tensors at 0 and 295 K lie very far apart. In PBEsol, VASP with BoltzTraP2 repeated 131 cells of up to 8 atoms within a median 2.5% for equal paths and 5% for equal times, though a tenth were over about 20% off, and the worst 73%. The finer settings moved the mean transverse magnetoresistance at 100 T nm by a median 0.3% of itself and up to 20%, where it's over 0.001%. HSE06's k-mesh is twice as coarse as the others', and neither it nor the phonons' meshes were tested.", "lab_check": "Our Hall coefficients missed their lab check, which was fixed beforehand for equal paths. In 15 nonmagnetic compounds at room temperature, two of them silicides and none an aluminide, the main method's differed from the measured ones by a median 59%, with one sign wrong, and 5 of 14 elements' signs were wrong too. For equal times the compounds' differed by 57%, with no sign wrong. With the phonons' own scattering they differed by 39%, with no sign wrong, in the 14 that gave a value. Most of the measurements are of films or were read off figures, and three doubtful ones were left out. Other studies of three of our worst misses, which we looked for only afterwards, differ from those used by up to tenfold and lie nearer to ours, so these figures may overstate our errors up to twofold.", "series": ["The P–Sc system: Hall coefficients"], "doubts": ["Some of these results are doubtful; see the notes after them."], "with_the_phonons'_scattering": "Its phonons weren't calculated, so its stability is unchecked too.", "Hall_coefficient_at_295_K_for_assumed_scattering_1e-10_m3_C": {"r²SCAN": {"equal_mean_free_paths": {"field along a": -2.42, "field along b": -5.58, "field along c": -3.16, "mean": -3.72}, "equal_relaxation_times": {"field along a": 0.208, "field along b": 3.38, "field along c": -1.53, "mean": 0.689}}, "PBEsol": {"equal_mean_free_paths": {"field along a": 0.724, "field along b": -2.83, "field along c": -2.77, "mean": -1.62}, "equal_relaxation_times": {"field along a": 2.5, "field along b": 4.12, "field along c": -2.43, "mean": 1.4}}, "LAK": {"equal_mean_free_paths": {"field along a": -3.23, "field along b": -3.31, "field along c": -3.49, "mean": -3.35}, "equal_relaxation_times": {"field along a": -0.487, "field along b": 5.74, "field along c": -1.3, "mean": 1.32}}, "HSE06": {"equal_mean_free_paths": {"field along a": -3.61, "field along b": -5.41, "field along c": -3.22, "mean": -4.08}, "equal_relaxation_times": {"field along a": -0.732, "field along b": 6.17, "field along c": -0.507, "mean": 1.64}}}, "its_mean_for_equal_paths": {"sign": "All 4 methods with a value have it negative, though they share that assumption.", "range_across_methods_1e-10_m3_C": 2.46, "as_percent_of_their_mean_size": 77.0, "equal_times_give_the_opposite_sign_in": ["r²SCAN", "PBEsol", "LAK", "HSE06"]}, "by_band_in_r²SCAN_for_equal_paths": {"about": "The bands near the Fermi level, upwards in energy, but for those with next to no part. Two that a screw axis sticks together on a face of the zone count as one.", "bands": [{"percent_of_the_conductivity": 0.6, "part_of_the_mean_Hall_coefficient_1e-10_m3_C": 0.95}, {"percent_of_the_conductivity": 59.8, "part_of_the_mean_Hall_coefficient_1e-10_m3_C": -6.15}, {"percent_of_the_conductivity": 39.6, "part_of_the_mean_Hall_coefficient_1e-10_m3_C": 1.49}]}, "magnetoresistance": {"about": "The rise of the resistivity in a field, in % and to no finer than 0.001, for equal paths. It depends only on the field times the path. A mean is over fields and currents along x, y and z. These values have no lab check.", "transverse_mean": {"r²SCAN": {"100 T nm": 1.3, "1000 T nm": 45.0}, "PBEsol": {"100 T nm": 1.7, "1000 T nm": 51.0}, "LAK": {"100 T nm": 1.2, "1000 T nm": 44.0}, "HSE06": {"100 T nm": 1.1, "1000 T nm": 43.0}}, "longitudinal_mean": {"r²SCAN": {"100 T nm": 0.52, "1000 T nm": 16.0}, "PBEsol": {"100 T nm": 0.6, "1000 T nm": 15.0}, "LAK": {"100 T nm": 0.48, "1000 T nm": 15.0}, "HSE06": {"100 T nm": 0.46, "1000 T nm": 15.0}}, "in_r²SCAN_at_100_T_nm": {"field along x": {"current along x": 0.82, "current along y": 0.46, "current along z": 2.8}, "field along y": {"current along x": 0.89, "current along y": 0.16, "current along z": 1.5}, "field along z": {"current along x": 2.1, "current along y": 0.29, "current along z": 0.59}}}, "Fermi_surface": {"r²SCAN": {"rho_lambda_1e-16_ohm_m2": {"along a": 53.8, "along b": 16.6, "along c": 61.7, "mean": 31.6}, "mean_speed_1e5_m_s": 2.42, "ballistic_conductance_1e15_S_m2": {"(001)": 0.153, "(100)": 0.164, "(010)": 0.357, "(110)": 0.326, "(101)": 0.171, "(011)": 0.348, "(111)": 0.319}}, "PBEsol": {"rho_lambda_1e-16_ohm_m2": {"along a": 45.7, "along b": 17.2, "along c": 64.4, "mean": 31.4}, "mean_speed_1e5_m_s": 2.18, "ballistic_conductance_1e15_S_m2": {"(001)": 0.15, "(100)": 0.183, "(010)": 0.351, "(110)": 0.322, "(101)": 0.185, "(011)": 0.342, "(111)": 0.315}}, "LAK": {"rho_lambda_1e-16_ohm_m2": {"along a": 58.5, "along b": 16.3, "along c": 58.7, "mean": 31.5}, "mean_speed_1e5_m_s": 2.5, "ballistic_conductance_1e15_S_m2": {"(001)": 0.158, "(100)": 0.157, "(010)": 0.361, "(110)": 0.328, "(101)": 0.165, "(011)": 0.353, "(111)": 0.322}}, "HSE06": {"rho_lambda_1e-16_ohm_m2": {"along a": 62.0, "along b": 16.3, "along c": 58.5, "mean": 31.7}, "mean_speed_1e5_m_s": 3.12, "ballistic_conductance_1e15_S_m2": {"(001)": 0.16, "(100)": 0.149, "(010)": 0.36, "(110)": 0.327, "(101)": 0.158, "(011)": 0.351, "(111)": 0.321}}}, "at_0_K": {"Hall_coefficient_1e-10_m3_C": {"r²SCAN": {"equal_mean_free_paths": {"field along a": -4.79, "field along b": -12.2, "field along c": -3.87, "mean": -6.95}, "equal_relaxation_times": {"field along a": -1.57, "field along b": 1.68, "field along c": -1.7, "mean": -0.532}}}, "largest_change_of_a_component_with_finer_meshes_and_sheets_in_r²SCAN": {"equal_mean_free_paths": {"1e-10_m3_C": 0.039, "percent_of_the_largest_component": 0.3}, "equal_relaxation_times": {"1e-10_m3_C": 0.045, "percent_of_the_largest_component": 2.7}}}, "copper_calculated_likewise": {"Hall_coefficient_at_295_K_1e-10_m3_C": {"with_the_phonons'_scattering": {"r²SCAN": -0.399, "PBEsol": -0.389, "RPBE": -0.477}, "equal_mean_free_paths": {"r²SCAN": -0.357, "PBEsol": -0.358, "LAK": -0.35, "HSE06": -0.375}, "equal_relaxation_times": {"r²SCAN": -0.452, "PBEsol": -0.453, "LAK": -0.444, "HSE06": -0.472}}, "transverse_magnetoresistance_at_100_T_nm_percent": {"r²SCAN": 0.027, "PBEsol": 0.027, "LAK": 0.027, "HSE06": 0.028}}, "structure_in_r²SCAN": {"conventional_cell": {"lengths_A": [6.9486, 3.7724, 14.419], "angles_deg": [90.0, 90.0, 90.0]}, "primitive_vectors_A": [[6.9486, 0.0, 0.0], [0.0, 3.7724, 0.0], [0.0, 0.0, 14.419]], "fractional_sites": [["Sc", 0.0081, 0.25, 0.1033], ["Sc", 0.4919, 0.75, 0.6033], ["Sc", 0.9919, 0.75, 0.8967], ["Sc", 0.5081, 0.25, 0.3967], ["Sc", 0.1625, 0.25, 0.7229], ["Sc", 0.3375, 0.75, 0.2229], ["Sc", 0.8375, 0.75, 0.2771], ["Sc", 0.6625, 0.25, 0.7771], ["Sc", 0.3645, 0.25, 0.9316], ["Sc", 0.1355, 0.75, 0.4316], ["Sc", 0.6355, 0.75, 0.0684], ["Sc", 0.8645, 0.25, 0.5684], ["P", 0.1274, 0.25, 0.2942], ["P", 0.3726, 0.75, 0.7942], ["P", 0.8726, 0.75, 0.7058], ["P", 0.6274, 0.25, 0.2058], ["P", 0.2558, 0.25, 0.5421], ["P", 0.2442, 0.75, 0.0421], ["P", 0.7442, 0.75, 0.4579], ["P", 0.7558, 0.25, 0.9579]]}, "notes_on_the_results": {"doubts": ["In HSE06 the program warned of a possible lower state, with a gap or unpaired spins, though true metals can get that warning too. None was searched for.", "The mean Hall coefficient's sign depends on the scattering: r²SCAN's for equal paths is the opposite of that for equal times, and so may be wrong.", "In r²SCAN its ρλ differs 3.7-fold between directions, so a polycrystal's Hall coefficient can lie far from this mean."]}, "run_times": ["r²SCAN relaxation of the crystal, with a search for lower electronic states, in our DFT code (20 atoms): 1,251 s on 32 vCPUs (Intel Xeon).", "r²SCAN Fermi sheets at 295 K, with their orbits in a magnetic field, in our DFT code (20 atoms): 191 s on 16 vCPUs (AMD EPYC).", "r²SCAN Fermi sheets at 0 K, with their orbits in a magnetic field, in our DFT code, 2 runs (20 atoms): 82 to 83 s each on 16 vCPUs (AMD EPYC).", "PBEsol Fermi sheets at 295 K, with their orbits in a magnetic field, in our DFT code (20 atoms): 289 s on 16 vCPUs (AMD EPYC).", "LAK Fermi sheets at 295 K, with their orbits in a magnetic field, in our DFT code (20 atoms): 115 s on 16 vCPUs (AMD EPYC).", "HSE06 Fermi sheets at 295 K, with their orbits in a magnetic field, in our DFT code (20 atoms): 389 s on 16 vCPUs (Intel Xeon)."]}